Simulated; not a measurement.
{"formula": "MgTl2Po2", "space_group": "Ibam", "property": "relaxed structure and formation energy", "method": {"name": "r²SCAN+rVV10", "program": "our DFT code", "known_error": "On compounds with a large volume per atom in our tests, it missed measured formation enthalpies by 0.06 eV per atom and volumes by 1.7% on average."}, "notes": ["A learned potential took the relaxation's first steps, and DFT finished it. No distortion of lower symmetry was looked for, except any that an order of spins or orbitals brings, so the crystal may be unstable against one.", "The values with spin–orbit coupling rest on a further run, with no atom moved. All the others leave it out. In our tests on six compounds, our DFT code and VASP differed by 0.01 eV per atom on average in the coupling's effect on the formation energy.", "The hull is built from a list of measured and predicted phases of these elements, in the same method. Most of those were relaxed by a learned potential and then loosely by DFT, which in a few left the potential's cell as it was.", "Without spin–orbit coupling, which lowers free atoms of Tl, Pb, Bi and Po, the cohesive energy is too high.", "The density takes Po's mass number as 209.", "Our list of phases has no other structure of this formula, so none was compared.", "Nearly all the compounds of Po from which the hull is built are copies of like elements' compounds, so a missing competing phase is likelier than usual.", "Polonium has no stable isotope, so this crystal is radioactive.", "Its two gaps alone don't show whether spin–orbit coupling has inverted the bands.", "Without spin–orbit coupling, the gap in r²SCAN+rVV10 of a compound of Pb, Bi or Po can be far wider than the real one, as it is in PbTe and Bi₂Te₃.", "With spin–orbit coupling a gap in r²SCAN+rVV10 is usually too narrow, unless the bands are inverted, so it needn't be nearer the real one than the gap without."], "values": {"formation_energy_eV_per_atom": -0.415, "energy_above_hull_meV_per_atom": 18, "cohesive_energy_eV_per_atom": 2.7, "band_gap_eV": 1.12, "gap_is_direct": false, "least_direct_gap_eV": 1.16, "density_g_per_cm3": 7.86, "volume_Å3_per_atom": 35.97, "magnetic_order": "none", "formation_energy_with_spin_orbit_eV_per_atom": -0.31, "band_gap_with_spin_orbit_eV": 0.71, "least_direct_gap_with_spin_orbit_eV": 0.74, "dimensions_of_bonding": 3, "is_polar": false, "nearest_neighbours_Å": {"Mg–Po": 2.9, "Tl–Po": 3.36}, "neighbours": {"Mg": "4 Po at 2.90 Å, 2 Mg at 3.50 Å and 4 Tl at 3.53 Å", "Tl": "5 Po at 3.36 to 3.71 Å and 2 Mg at 3.53 Å", "Po": "2 Mg at 2.90 Å (74° apart) and 5 Tl at 3.36 to 3.71 Å"}, "lowest_mixture_of_other_formulas": [{"formula": "Tl2Po", "space_group": "P31m", "share_of_atoms": 0.6, "formation_energy_eV_per_atom": -0.234, "structure_is_by_analogy": true}, {"formula": "MgPo", "space_group": "P6_3mc", "share_of_atoms": 0.4, "formation_energy_eV_per_atom": -0.733, "structure_is_by_analogy": true}], "energy_above_that_mixture_meV_per_atom": 18}, "structure": {"cell": {"a": 7.308, "b": 14.062, "c": 7.001}, "sites": [["Mg", "4a", 0, 0, 0.25], ["Tl", "8j", 0.1738, 0.3629, 0], ["Po", "8j", 0.2149, 0.1203, 0]], "relaxed_in": "r²SCAN+rVV10", "before_relaxation": {"source": "a guess, made by putting other elements into another crystal's structure, with its cell estimated from like compounds, by learned potentials and a fit to DFT's volumes", "space_group": "Ibam", "cell": {"a": 7.451, "b": 14.436, "c": 7.152}, "sites": [["Mg", "4a", 0, 0, 0.25], ["Tl", "8j", 0.1721, 0.3568, 0], ["Po", "8j", 0.2088, 0.1153, 0]]}}, "notes_on_the_results": {"notes": ["The formation energy is relative to hcp Mg, hcp Tl and simple cubic Po.", "The relaxed crystal is itself among the listed phases, one built by analogy with a form of Tl₂MgTe₂.", "No moments survive from a start with parallel spins.", "The band gap is indirect, from a point near k = (0.45, 0.16, 0) to a point near k = (0.55, 0, 0.35). The least direct gap lies at a point near k = (0.54, 0, 0.35). Here k is in the reciprocal axes of the conventional cell."]}, "run_times": {"relaxation_and_ground_state": ["The learned potential PET-MAD, first guess at the structure, which DFT may not use (10 atoms): 12 s on 4 vCPUs (AMD EPYC).", "Our DFT code, r²SCAN+rVV10 single point, 2 runs (10 atoms): 32 s (16 k-points) and 2.3 min (32 k-points, spin-polarised) on 4 vCPUs (Intel Xeon).", "Our DFT code, r²SCAN+rVV10 relaxation (10 atoms, 32 k-points, 17 steps): 8.7 min on 4 vCPUs (Intel Xeon).", "Our DFT code, r²SCAN+rVV10 relaxation (10 atoms, 135 k-points, 5 steps): 75 s on 16 vCPUs (Intel Xeon).", "Our DFT code, r²SCAN+rVV10 single point with band energies, 4 runs (10 atoms, 32 k-points): from 16 s (bands at 62 k-points) to 25 s (bands at 108 k-points) on 16 vCPUs (Intel Xeon), summing to 80 s.", "Our DFT code, r²SCAN+rVV10 single point with band energies (10 atoms, 32 k-points, bands at 15 k-points): 50 s on 4 vCPUs (Intel Xeon).", "Our DFT code, r²SCAN+rVV10+SOC single point with band energies, 2 runs (10 atoms, 16 k-points): 1.8 min (bands at 13 k-points) and 15 min (with a search for the band edges over many further k-points) on 16 vCPUs (Intel Xeon).", "Together these used 5.9 vCPU-hours."]}}